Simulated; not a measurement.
{"formula": "NiIrCu2", "space_group": "C2/m", "property": "Mössbauer parameters", "of": {"nucleus": "193Ir"}, "method": {"name": "r²SCAN", "program": "dft", "known_error": "These runs use's own PAW data, which differ from the ground state's."}, "notes": ["Spin–orbit coupling is left out, which can move the gradients at and beside Ir. In our tests it moved some heavy elements' by next to nothing, and Bi's in Bi₂Se₃ by over half."], "values": {"sites": {"Ir": {"isomer_shift_mm_per_s": 0.84, "quadrupole_splitting_mm_per_s": 1.07, "Vzz_1e21_V_per_m2": 6.41, "asymmetry": 0.73, "Vzz_axis": "along b (towards a neighbouring Ir)"}}}, "structure": {"cell": {"a": 8.603, "b": 2.564, "c": 4.439, "beta": 100.91}, "sites": [["Ni", "2a", 0, 0, 0], ["Ir", "2d", 0, 0.5, 0.5], ["Cu", "4i", 0.2523, 0, 0.7569]], "relaxed_in": "r²SCAN", "starting_structure": "a calculated one from the Alexandria database"}, "ground_state": {"method": "r²SCAN", "program": "dft", "energy_above_hull_meV_per_atom": 70, "magnetic_order": "none"}, "notes_on_the_results": {"notes": ["The parameters are for atoms at rest. Velocities are for the γ ray of 73 keV. The splitting has the sign of eQVzz, for the ground level's tabulated quadrupole moment Q of +751 mb (Stone, IAEA, INDC(NDS)-0833, 2021).", "At Ir, a coarser mesh of k-points changes the quadrupole splitting by 0.07 mm/s.", "By Löwdin's projections in the DFT code, Ir's d orbitals hold 8.11 electrons, and dxy + dx²−y² − (dxz + dyz)/2 − dz² is +0.35, with z along the axis of Vzz. These counts move charge from anions to cations, so they compare only between sites with like neighbours, and to about 0.03 electron. A positive imbalance makes Vzz more positive, but uneven p orbitals, which aren't counted, often outweigh it.", "The isomer shift is against Ir metal, from the density at the nucleus by a straight line that is fitted to the measured shifts of 7 sites. So few sites make the known error itself unsure, and five of them are complex ions, which we calculated in salts of our own choice."]}, "run_times": {"this_property": ["r²SCAN single point with electric field gradients (4 atoms, 21,296 k-points): 77 s on 16 vCPUs (Intel Xeon).", "r²SCAN single point with electric field gradients on a coarser k-mesh as a check (4 atoms, 8,192 k-points): 2.4 min on 4 vCPUs (Intel Xeon).", "r²SCAN single point (4 atoms, 5,184 k-points): 21 s on 16 vCPUs (AMD EPYC).", "Together these used 36 vCPU-minutes."]}}